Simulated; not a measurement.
{"formula": "Ba2CaAg3Sb4", "space_group": "P-4m2", "property": "optical response and colour of a metal", "method": {"name": "r²SCAN+rVV10", "program": "dft", "known_error": "In our tests on 21 metals, its reflectance near 633 nm missed the measured one by 4 percentage points in the median, but by 19 to 28 in copper, TiN and AuAl₂, and in an earlier test by 38 in VN."}, "notes": ["The spectrum is that of independent particles, without local fields or spin–orbit coupling. The free electrons' damping isn't calculated, but taken as 0.1 eV. The transitions between bands are smeared by 0.1 eV, and their lifetimes, which would smooth peaks and dips, are left out.", "A reflectance is a flat surface's at normal incidence, and the colour is that of its mirror reflection in daylight. They and ε are means over polarisations. The film is free-standing and has that mean ε, and the sunlight is AM1.5G. The sphere is far smaller than the wavelength, and a value for a range is a mean over photon energy.", "r²SCAN+rVV10 puts the filled d bands of Ag too high, so any transitions from them begin too low, in a true metal by some tenths of an eV.", "The lowest plasmon is taken as the first energy at which ε₁ rises through zero with an ε₂ under 2, or under 5 if that zero is sharp. The strongest peak of energy loss can lie far higher. Over 8 eV ε₁ often grazes zero, so the plasmon can be many eV wide, and another zero could have counted. Its energy hasn't been tested against measurement."], "values": {"unscreened_plasma_energy_of_free_electrons_eV": 3.98, "least_unscreened_plasma_energy_over_polarisations_eV": 0.18, "polarisation_of_plasmon_and_onset": "across c", "lowest_plasmon_eV": 11.13, "interband_onset_eV": null, "reflectance_percent": {"450 nm": 43, "550 nm": 38, "633 nm": 34, "650 nm": 34}, "permittivity_at_633_nm": {"ε1": 10, "ε2": 10}, "interband_ε2": {"0.5 eV": 1.5, "0.75 eV": 2.4, "1 eV": 2.9, "1.25 eV": 3.8, "1.5 eV": 5.0, "2 eV": 9.9, "3 eV": 14, "5 eV": 6.1}, "colour_CIELAB": {"L*": 68, "a*": -2, "b*": -6, "C*": 6}, "sunlight_absorbed_by_an_opaque_piece_percent": 55, "daylight_through_a_10_nm_film_percent": 35, "width_of_hyperbolic_range_eV": 0.92, "absorption_of_a_small_sphere_in_water_um2_per_um3": {"400 to 700 nm": 12, "700 to 1350 nm": 11}, "mean_interband_ε2_from_800_to_2500_nm": 3.2}, "structure": {"cell": {"a": 4.884, "c": 12.038}, "sites": [["Ba", "2g", 0, 0.5, 0.2672], ["Ca", "1a", 0, 0, 0], ["Ag", "1b", 0.5, 0.5, 0], ["Ag", "2g", 0, 0.5, 0.6239], ["Sb", "1c", 0.5, 0.5, 0.5], ["Sb", "1d", 0, 0, 0.5], ["Sb", "2g", 0, 0.5, 0.8524]], "relaxed_in": "r²SCAN+rVV10", "starting_structure": "a calculated one from the Alexandria database"}, "ground_state": {"method": "r²SCAN+rVV10", "program": "dft", "energy_above_hull_meV_per_atom": 47, "magnetic_order": "none"}, "notes_on_the_results": {"notes": ["The free electrons' plasma energy is 3.98 eV (4.9 across c and 0.2 along c). The plasmon is given for light polarised across c, where the crystal conducts best. That polarisation's ε₁ first rises through zero at 1.38 eV, but with an ε₂ of 4.5 that is too damped to count as a plasmon. With such a loss a zero counts only if its width is under a fifth of its energy, and this one's width is 0.47 eV. The lowest zero that is sharp, or has little loss, is the plasmon at 11.13 eV.", "Up to 8 eV, the mean ε₂ of the transitions between bands has a local peak of 14 at 2.9 eV. For light polarised across c, the ε₂ of the transitions between bands is already over 1 at 0.3 eV, the lowest energy that is looked at, so no onset is given. A clear window, in which it stays under 1 just above the plasmon, is looked for only where the plasmon lies under 5 eV.", "At 633 nm, by axis, ε is 6.1 + 6.0i across c and 18 + 18i along c. Depending on the polarisation, it reflects 28% across c and 48% along c, a contrast of 20 points.", "Between 0.5 and 5 eV, a small sphere of it in water absorbs with its most prominent peak at 1.24 eV, where its cross-section for each volume is 22 μm² per μm³ and ε is −3.4 + 4.0i for the polarisation that absorbs most. By 5 eV that cross-section has risen further, to 83. The sphere's plasmon needs ε₁ near −3.5 and a small ε₂.", "From 0.3 eV, the lowest energy that is looked at, to 1.22 eV the crystal is hyperbolic: ε₁ is negative for one polarisation and positive for another, and in both larger in size than ε₂. The loss matters least at 0.56 eV, where ε is −64 + 15i across c and 17 + 0.51i along c. Its upper end is set by the negative ε₁, and just beyond it ε is −3.7 + 4.0i across c."]}, "run_times": {"this_property": ["r²SCAN+rVV10 single point with independent-particle optics (10 atoms, 200 k-points, 168 bands, k·p interpolation between the k-points): 2.2 min on 4 vCPUs (AMD EPYC)."]}}